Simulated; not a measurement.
{"what": "the Si 2p and O 1s XPS lines at a defect", "defect": "interstitial H", "place": "1.3 Å into the amorphous SiO₂ from interface 1, Si(110) under SiO₂", "stack": "SiO₂ on Si(110)", "series": ["XPS lines: interstitial H in a stack of SiO₂ on Si(110), by its depth at interface 1, Si(110) under SiO₂"], "model": "The clean cell has 231 atoms and is 10.9 × 11.5 Å in the plane. It repeats 19 Å of Si and 12 Å of amorphous SiO₂, with no vacuum. In the plane the Si has r²SCAN's lattice constant (a = 5.444 Å). The film is one small, fully bonded network of about 2.3 g/cm³, which stands in for the glass. The channel's atoms with one, two and three bonds to O number 10, 1 and 0 at interface 1, and 10, 0 and 0 at interface 2. The cell is one of 48 networks that were annealed by switching bonds under a model of springs, with six H atoms on chosen sorts of site. The learned potential PET-MAD relaxed the lowest, and r²SCAN chose among eight for a low energy, a clean gap, a small field in the channel and a usual density. The cell was aged until 47 anneals and pushes with PET-MAD proposed nothing that r²SCAN put 0.01 eV lower. r²SCAN then relaxed its atoms and its period. A real interface has many local structures, and this is only one.", "method": "XPS binding energies by ΔSCF in VASP 6.6.1, with plane waves to 420 eV and PAW potentials, in the screened hybrid HSE06, the meta-GGA r²SCAN and the GGA PBEsol, each self-consistent. A binding energy is the total energy with one core electron taken from one atom, less the ground state's, with the atoms held. The valence electrons relax about the hole. The hole is spherical and has no spin, and the other core electrons are frozen, so there are no multiplets, spin–orbit splittings, satellites or widths. The structures were relaxed beforehand in our DFT code's HSE06. The runs have the one k-point (¼, ¼, ¼). The electron leaves the cell, and the hole's periodic images are removed by this study's own solution of Komsa and Pasquarello's model, with the layers' calculated optical permittivities. That leaves a lone hole at its nearest interface, with the thick layer on each side going on for ever, and with any layer of under 8.5 Å between them as it is. No layer has free carriers. The defect has the lowest form that a search found near its site, from starts that were built by rule or proposed by learned potentials. It's named as it was built, and its bonds show what it became. Only a few of the added and near atoms have a hole. Most near ones were picked for a bond to an added atom or for the largest change of their potential in our DFT code, so they aren't typical. Each charge has the spin that a search for lower electronic states found in our DFT code, and keeps it with the hole. Of the charges that stayed at the defect, those given are up to three that HSE06 has lowest as the Fermi level crosses the gap of Si, with the one at its top, and the neutral one of a bare O vacancy. None under −4 was tried, and those over +4 only for some impurities and added protons. The defect's own images are removed by that model too, with static permittivities, and its cell is lined up with the clean stack at the far atoms. The PAW files are H, O and Si_GW. VASP's warning from BRMIX comes once, as a charged cell's run starts from neutral atoms' densities, and is harmless there. Where mixing didn't settle, a run went on by direct minimisation, and any error from FEXCP is that first try's.", "known_errors": "Against measurements, this study's HSE06 values (r²SCAN's at metals) were off on average by 0.32 eV (28.4%) in 55 shifts of atoms at interfaces or defects (with the right sign in 50 of the 51 of 0.3 eV or more), 0.33 eV (12.1%) in 16 shifts between layers (with the right sign in 16 of the 16 of 0.3 eV or more) and 0.42 eV (42% of a typical shift of 1 eV) in 38 lines counted from another element's or from a metal's Fermi level. Our marks are 25% with nine right signs in ten for each of the first two groups, and 0.5 eV for the third. By those, the first misses. Without GeO₂'s values, whose miss led us to change Ge's PAW file, the first group was 0.29 eV (26.6%) off, and the first misses. 49 more measured values have no calculated one. A measured peak's assignment to a bonding is itself often inferred, and some were measured on another shell, as Ga's and Ge's 3d. Of the shifts in the first two groups, Si's 36 were 0.20 eV (10.8%) off; O's 12 were 0.50 eV (32.1%) off. As a test of the frozen core, HSE06's shifts between gas molecules were set against all-electron ΔSCF in PySCF: Si 2p was, on average over 5 shifts, 0.26 eV (12%) too large; O 1s was, on average over 15 shifts, 0.02 eV (1%) off. In r²SCAN, a cell of twice the area moved six shifts in three clean stacks by up to 0.04 eV (4% of a shift of 1 eV), and a 4 × 4 mesh of k-points by up to 0.01. A shift between two layers includes this model's interface dipole. Its error can only be judged from the band offsets, which have the functional's own error too. In our DFT code's HSE06 its barrier for holes from Si into amorphous SiO₂, as a mean over its interfaces, is 0.91 eV (20%) under the median of 4 laboratories' measurements. Over this study's defects the size checks average 0.02, 0.03 and 0.07 eV at charges 0, ±1 and ±2 (about 9, 3 and 6% of the initial-state changes), though far-reaching forms have none. At ±3 and ±4, where few have one, the correction for the defect's images averages 0.4 eV (25%). No higher charge has one, so those are the least sure. ", "notes": ["No value is given where the hole pulls an empty level under the filled ones, and draws electrons into it, which sudden photoemission need not do. That is so in r²SCAN and PBEsol for Si112 in charge +1."], "conventions": "A shift is positive where the binding energy is higher, and counts from a layer's mean line in the clean stack: Si 2p from that of the Si and O 1s from that of the amorphous SiO₂. A mean line is that of the layer's regular inner atoms, with their mean initial state and the mean screening of up to three of them. A shift's initial-state part is that of the core's Kohn–Sham level in the ground state, and its final-state part is the rest, which comes from how the hole is screened. Each binding energy is calculated as a difference from the same line in a gas, and put on an absolute scale by the measured Si 2p at 107.3 eV in SiH₄ (as given in Ozaki, arXiv:1607.05544, 2016) and O 1s at 539.9 eV in H₂O (as given in Huang, J. Chem. Theory Comput., 20, 7990, 2024). A shift uses no measured value. The valence edge of Si is its bulk's, at the layer's middle in the clean stack, in each functional's own bands, and a crystal's includes spin–orbit coupling. Its distance from this cell's last filled level is our DFT code's, with r²SCAN's for PBEsol. A measurement from the Fermi level is higher by that level's height over the edge. An IAO charge is an atom's charge in our DFT code's intrinsic atomic orbitals, in HSE06, without the hole. Atoms keep their numbers in the clean stack. A depth counts from the plane that divides two layers, which an interface's own atoms can lie on either side of. Both interfaces are Si(110) under SiO₂. Added atoms follow the last. A change is an atom's binding energy with the defect, less its own in the clean stack. Places in Å count from the defect's centre, with z across the layers. In the model of the images the defect is three Gaussian charges of either sign, at that centre and 4 Å above and below it, which add up to its own and are fitted to the far atoms' levels. A size check is what a cell of twice the area, relaxed again, would add to a line's initial-state part, going by the potential at that atom in our DFT code's HSE06. The values don't include it.", "mean_lines_of_the_clean_stack": [{"line": "Si 2p", "layer": "Si", "inner_atoms": 72, "of_which_a_hole_counts_in_the_mean": 1, "shift_eV": "the zero", "Si 2p binding energy from the valence edge of Si, eV": {"HSE06": 99.14, "r²SCAN": 99.28, "PBEsol": 99.59}, "standard_deviation_of_their_initial_state_shifts_in_PBEsol_eV": 0.04, "slope_of_the_layer's_initial_state_shifts_along_z_in_PBEsol_eV_per_nm": 0.02, "part of the line that is screening by the other layers, in the continuum model, eV": 0.02}, {"line": "Si 2p", "layer": "amorphous SiO₂", "inner_atoms": 17, "of_which_a_hole_counts_in_the_mean": 3, "shift_eV": {"HSE06": 3.9, "r²SCAN": 4.02, "PBEsol": 3.65}, "Si 2p binding energy from the valence edge of Si, eV": {"HSE06": 103.04, "r²SCAN": 103.3, "PBEsol": 103.24}, "standard_deviation_of_their_initial_state_shifts_in_PBEsol_eV": 0.13, "slope_of_the_layer's_initial_state_shifts_along_z_in_PBEsol_eV_per_nm": 0.04, "part of the line that is screening by the other layers, in the continuum model, eV": -0.26}, {"line": "O 1s", "layer": "amorphous SiO₂", "inner_atoms": 34, "of_which_a_hole_counts_in_the_mean": 3, "shift_eV": "the zero", "O 1s binding energy from the valence edge of Si, eV": {"HSE06": 532.06, "r²SCAN": 532.38, "PBEsol": 532.55}, "standard_deviation_of_their_initial_state_shifts_in_PBEsol_eV": 0.11, "slope_of_the_layer's_initial_state_shifts_along_z_in_PBEsol_eV_per_nm": 0.04, "part of the line that is screening by the other layers, in the continuum model, eV": -0.22}], "the_same_atoms_in_the_clean_stack": [{"atom": "Si112", "place": "1.0 Å into the Si from interface 1", "bonds_angstrom": {"O161": 1.65, "Si119": 2.347, "Si101": 2.377, "Si109": 2.386}, "iao_charge": 0.51, "Si 2p shift, eV": {"HSE06": 0.83, "r²SCAN": 0.83, "PBEsol": 0.74}, "parts_of_PBEsol's_shift_eV": {"initial_state": 0.37, "final_state": 0.37}}, {"atom": "O197", "place": "0.5 Å into the amorphous SiO₂ from interface 1", "bonds_angstrom": {"Si154": 1.621, "Si109": 1.646}, "bond_angles_degrees": [150], "iao_charge": -0.91, "O 1s shift, eV": {"HSE06": -0.94, "r²SCAN": -0.96, "PBEsol": -0.96}, "parts_of_PBEsol's_shift_eV": {"initial_state": 0.06, "final_state": -1.02}}], "with_the_defect": [{"charge": "+1", "net_spin_moment_mu_B": 0, "Fermi levels at which our DFT code's HSE06 has it lowest of the charges that stayed at the defect, in eV over the valence edge of Si where that layer comes nearest, in a gap of 1.13 eV": [0.0, 0.83], "place": "0.6 Å into the Si from interface 1", "new_bonds_angstrom": {"Si109–H232": 1.63, "Si112–H232": 1.62}, "broken_bonds_angstrom": {"Si109–Si112": 3.1}, "atoms_with_a_hole": [{"atom": "Si112", "which": "bonded to the added H", "place": "1.1 Å into the Si from interface 1", "bonds_angstrom": {"H232": 1.616, "O161": 1.616, "Si119": 2.321, "Si101": 2.335}, "iao_charge": 0.74, "Si 2p shift, eV": {"HSE06": 2.07}, "change_eV": {"HSE06": 1.24}, "size_check_eV": 0.0}, {"atom": "O197", "which": "2.4 Å from the defect's centre", "place": "0.4 Å into the amorphous SiO₂ from interface 1", "bonds_angstrom": {"Si109": 1.61, "Si154": 1.635}, "bond_angles_degrees": [149], "iao_charge": -0.9, "O 1s shift, eV": {"HSE06": -0.12, "r²SCAN": -0.16, "PBEsol": -0.23}, "parts_of_PBEsol's_shift_eV": {"initial_state": 0.83, "final_state": -1.06}, "change_eV": {"HSE06": 0.83, "r²SCAN": 0.8, "PBEsol": 0.73}, "parts_of_PBEsol's_change_eV": {"initial_state": 0.77, "final_state": -0.04}, "size_check_eV": 0.0}], "near_atoms_angstrom": {"H232": [0.0, 0.0, 0.0], "Si112": [-0.6, 1.41, -0.5], "Si109": [0.99, -1.25, -0.37], "O197": [1.81, -1.3, 1.01], "O161": [-1.61, 1.74, 0.73], "Si118": [-0.67, -2.88, -0.37], "O193": [-1.46, -2.59, 1.04], "Si101": [-1.92, 1.02, -2.38], "Si119": [1.03, 3.06, -0.45], "Si100": [2.24, -0.86, -2.29], "O177": [-1.95, -0.83, 2.99], "O186": [1.83, 3.11, 0.99], "Si155": [-2.59, -1.88, 1.95], "O170": [-3.58, -1.02, 1.0], "Si154": [2.7, -2.16, 2.08], "Si137": [-2.18, 3.1, 1.42], "Si102": [-3.29, -0.9, -2.26]}, "PBEsol's initial-state changes of the near atoms' lines, with no hole, eV": {"Si112 2p": 1.02, "Si109 2p": 1.08, "O197 1s": 0.77, "O161 1s": 0.72, "Si118 2p": 0.53, "O193 1s": 0.49, "Si101 2p": 0.47, "Si119 2p": 0.58, "Si100 2p": 0.53, "O177 1s": 0.33, "O186 1s": 0.5, "Si155 2p": 0.37, "O170 1s": 0.36, "Si154 2p": 0.49, "Si137 2p": 0.45, "Si102 2p": 0.39}}, {"charge": "−1", "net_spin_moment_mu_B": 0, "Fermi levels at which our DFT code's HSE06 has it lowest of the charges that stayed at the defect, in eV over the valence edge of Si where that layer comes nearest, in a gap of 1.13 eV": [0.83, 1.13], "place": "1.1 Å into the amorphous SiO₂ from interface 1", "new_bonds_angstrom": {"Si112–H232": 1.51}, "broken_bonds_angstrom": {"Si101–Si112": 2.85}, "atoms_with_a_hole": [{"atom": "Si112", "which": "bonded to the added H", "place": "0.3 Å into the Si from interface 1", "bonds_angstrom": {"H232": 1.515, "O161": 1.676, "Si119": 2.323, "Si109": 2.355}, "iao_charge": 0.52, "Si 2p shift, eV": {"HSE06": 0.07, "r²SCAN": 0.1, "PBEsol": 0.02}, "parts_of_PBEsol's_shift_eV": {"initial_state": -0.46, "final_state": 0.48}, "change_eV": {"HSE06": -0.76, "r²SCAN": -0.74, "PBEsol": -0.71}, "parts_of_PBEsol's_change_eV": {"initial_state": -0.84, "final_state": 0.13}, "size_check_eV": 0.08}, {"atom": "O197", "which": "2.9 Å from the defect's centre", "place": "0.4 Å into the amorphous SiO₂ from interface 1", "bonds_angstrom": {"Si154": 1.602, "Si109": 1.653}, "bond_angles_degrees": [159], "iao_charge": -0.92, "O 1s shift, eV": {"HSE06": -1.56, "r²SCAN": -1.55, "PBEsol": -1.51}, "parts_of_PBEsol's_shift_eV": {"initial_state": -0.48, "final_state": -1.03}, "change_eV": {"HSE06": -0.61, "r²SCAN": -0.6, "PBEsol": -0.55}, "parts_of_PBEsol's_change_eV": {"initial_state": -0.53, "final_state": -0.02}, "size_check_eV": 0.04}], "near_atoms_angstrom": {"H232": [0.0, 0.0, 0.0], "Si112": [-0.51, 0.07, -1.42], "O161": [-2.06, 0.59, -1.07], "O197": [1.51, -2.31, -0.75], "Si109": [0.49, -1.98, -2.01], "O186": [1.72, 2.22, -0.83], "Si119": [0.71, 1.93, -2.11], "O166": [-2.12, 1.88, 1.18], "Si137": [-2.54, 1.96, -0.37], "O177": [-2.31, -1.91, 1.24], "O183": [-0.41, 1.44, 3.14], "O191": [1.23, -0.58, 3.37], "O222": [2.5, -2.32, 1.65], "H121": [3.73, -0.07, -0.86], "Si159": [-1.65, 2.33, 2.63], "O190": [-1.33, -1.0, 3.51], "Si138": [-0.16, 0.03, 3.89]}, "PBEsol's initial-state changes of the near atoms' lines, with no hole, eV": {"Si112 2p": -0.84, "O161 1s": -0.63, "O197 1s": -0.53, "Si109 2p": -0.61, "O186 1s": -0.54, "Si119 2p": -0.52, "O166 1s": -0.26, "Si137 2p": -0.46, "O177 1s": -0.25, "O183 1s": -0.23, "O191 1s": -0.24, "O222 1s": -0.27, "Si159 2p": -0.24, "O190 1s": -0.24, "Si138 2p": -0.22}}], "agreement_of_the_functionals_on_the_changes": {"margin": 0.1, "all methods": {"on_each_atom's_sign": {"agree": 3, "disagree": 0}, "on_each_pair's_order": {"agree": 3, "disagree": 0}}, "r²SCAN against HSE06": {"on_each_atom's_sign": {"agree": 3, "disagree": 0}, "on_each_pair's_order": {"agree": 3, "disagree": 0}, "mean_difference": 0.0, "mean_absolute_difference_as_percent_of_the_mean_size": 2.7, "mean_absolute_difference_in_changes_between_atoms_as_percent_of_their_mean_size": 3.1}, "PBEsol against HSE06": {"on_each_atom's_sign": {"agree": 3, "disagree": 0}, "on_each_pair's_order": {"agree": 3, "disagree": 0}, "mean_difference": 0.00333, "mean_absolute_difference_as_percent_of_the_mean_size": 9.5, "mean_absolute_difference_in_changes_between_atoms_as_percent_of_their_mean_size": 10.1}}, "median minutes for one hole on 32 CPUs, with each functional starting from the last one's orbitals": {"PBEsol": 3.2, "r²SCAN": 4.2, "HSE06": 13.1}, "run_times": ["single points of the ground state in VASP, in PBEsol, then r²SCAN, then HSE06, 3 runs (231 to 232 atoms): 1,434 to 2,004 s each on 32 vCPUs (AMD EPYC, Intel Xeon).", "single points with a core hole in VASP, in PBEsol, then r²SCAN, then HSE06, 13 runs (231 to 232 atoms): 803 to 1,834 s each on 32 vCPUs (AMD EPYC, Intel Xeon)."]}